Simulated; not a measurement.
{"material": "amorphous Nb₀.₈Ba₀.₂O₂.₂ on monolayer WS₂", "family": "amorphous insulators on monolayer channels", "design": {"channel": "WS2", "host": "Nb", "guest": "Ba", "share": 0.2, "nitrogen": 0}, "what": "one cell of amorphous Nb₀.₈Ba₀.₂O₂.₂", "formula": "Ba6Nb24O66", "method": "Quenched from the melt with the learned potential PET-MAD, which also gave the vibrations, and relaxed with its cell in r²SCAN (our DFT code). The gap with vibrations is from one snapshot, so its difference from the gap at rest is noisy. A gap is at Γ. It passes over one filled level for every 20 anions, and up to as many empty ones that are spread over fewer than ten atoms. The number of empty levels that are passed over is 0 in r²SCAN, 0 in HSE06, and in dielectric-dependent PBE0 0 at rest and 3 in the snapshot. So those four gaps may not all end on the same level. With no empty level passed over in each, and the same filled ones, the gaps would be 3.53, 4.56, 5.36 and 4.86 eV. Our DFT code is version 0.2.0, and VASP is version 6.6.1, in our patched build r10. PET-MAD gives forces in two ways, as the gradient of its energy and by a quicker direct prediction, which needn't agree with it. This cell was quenched with the gradient, and the glasses in the method's own check against measurements with the direct forces. The optical permittivity is from r²SCAN in VASP.", "check_against_measurements": {"summary": "This method failed its check, against 20 barriers for holes by photoemission on MoS₂ and WS₂ of one or more layers. A change of insulator was 1.31 eV off (root mean square), where 0.5 was allowed and predicting no change gives 1.28. The values were 1.0 eV off, and the worst, one each of TiO₂ and ZnO, 2.5 eV. Three changes of channel on silica were 0.95 eV off, against 0.57. Six conduction edges by internal photoemission were from 0.4 eV too low to 1.4 eV too high. These figures are from before hydrogen was tethered to the anions in the melt. The channel's gap, which the barrier for electrons subtracts, is unchecked, as are the density, the permittivity and the bonds.", "properties": {}}, "caveats": ["By our own rule, a cell is partly crystallised if its cations' strongest Bragg peak is over half a perfect crystal's. Glassy ones have 0.15 to 0.4 of it, and some lie between.", "The hybrid's gaps of these glasses can miss those of real films by about 2 eV either way. Silica's is 9.9 eV against a measured 8.9 (Afanas'ev and Stesmans, 2000)."], "quench_ps": 14.1, "partly_crystallised": false, "density_g_cm3": 4.363, "optical_permittivity_zz": 3.949, "gap_ev": {"r2scan": 3.527, "hse06": 4.565, "dielectric_dependent_pbe0": 5.361, "dielectric_dependent_pbe0_with_vibrations": 5.257}, "cations": {"Ba": {"anions_around": 6.667, "median_bond_angstrom": 2.736}, "Nb": {"anions_around": 5.458, "median_bond_angstrom": 1.955}}, "largest_force_left_ev_angstrom": 0.05, "structure_from_learned_potential": {"lattice_angstrom": [[11.744, 0.0, 0.0], [0.0, 11.744, 0.0], [0.0, 0.0, 11.744]], "sites_fractional": [["O", 0.618, 0.038, 0.4779], ["Nb", 0.2088, 0.8402, 0.5152], ["O", 0.2419, 0.2586, 0.6384], ["O", 0.4466, 0.5542, 0.9603], ["Nb", 0.9042, 0.1889, 0.5008], ["Nb", 0.1819, 0.5881, 0.4655], ["O", 0.5822, 0.6895, 0.1001], ["O", 0.7322, 0.928, 0.6536], ["O", 0.7183, 0.8949, 0.1097], ["O", 0.6535, 0.0285, 0.8792], ["Nb", 0.0529, 0.7273, 0.1016], ["O", 0.1406, 0.5904, 0.0938], ["Nb", 0.2418, 0.1681, 0.8913], ["O", 0.8543, 0.8102, 0.5202], ["O", 0.9256, 0.3835, 0.9283], ["Nb", 0.8384, 0.4972, 0.0097], ["Nb", 0.643, 0.44, 0.6971], ["O", 0.0737, 0.4359, 0.7261], ["Nb", 0.4331, 0.6423, 0.8164], ["O", 0.0732, 0.2144, 0.8523], ["O", 0.3388, 0.4939, 0.7888], ["Ba", 0.897, 0.5644, 0.6003], ["O", 0.7868, 0.389, 0.7356], ["O", 0.5133, 0.7665, 0.8853], ["O", 0.3214, 0.1518, 0.4503], ["O", 0.0135, 0.7782, 0.9461], ["O", 0.5591, 0.2754, 0.3982], ["O", 0.0938, 0.7084, 0.5228], ["O", 0.2043, 0.1659, 0.2362], ["O", 0.2665, 0.4898, 0.5654], ["Ba", 0.1854, 0.8736, 0.8524], ["O", 0.9844, 0.6348, 0.2505], ["O", 0.8259, 0.5781, 0.8502], ["O", 0.496, 0.3776, 0.0678], ["O", 0.9861, 0.217, 0.3796], ["O", 0.6875, 0.5224, 0.5703], ["O", 0.3937, 0.5678, 0.1798], ["O", 0.2761, 0.4008, 0.0542], ["O", 0.9677, 0.8486, 0.1826], ["Nb", 0.5955, 0.8224, 0.015], ["Nb", 0.323, 0.1145, 0.6056], ["Ba", 0.585, 0.1533, 0.0588], ["O", 0.5664, 0.3347, 0.6118], ["O", 0.4727, 0.1353, 0.6309], ["O", 0.7395, 0.8058, 0.9098], ["Nb", 0.839, 0.94, 0.1984], ["O", 0.8274, 0.4455, 0.3629], ["Nb", 0.2441, 0.4878, 0.1762], ["Nb", 0.7106, 0.8971, 0.4886], ["O", 0.1019, 0.4098, 0.2337], ["O", 0.0454, 0.4968, 0.4446], ["O", 0.0889, 0.8992, 0.6313], ["O", 0.7169, 0.2744, 0.2062], ["O", 0.1913, 0.8964, 0.3781], ["O", 0.3137, 0.7233, 0.7651], ["Nb", 0.9306, 0.8928, 0.638], ["Ba", 0.5029, 0.5974, 0.4668], ["O", 0.194, 0.0725, 0.0028], ["O", 0.3083, 0.7156, 0.4967], ["O", 0.6866, 0.4881, 0.0306], ["Ba", 0.2963, 0.9604, 0.1854], ["O", 0.8421, 0.1795, 0.8373], ["O", 0.7565, 0.2457, 0.4569], ["O", 0.7104, 0.1568, 0.6543], ["O", 0.8883, 0.6479, 0.0433], ["O", 0.7804, 0.9441, 0.3465], ["Nb", 0.8682, 0.7266, 0.8813], ["O", 0.2519, 0.3321, 0.8531], ["O", 0.3057, 0.9556, 0.5836], ["O", 0.435, 0.1466, 0.2193], ["O", 0.4928, 0.9257, 0.0636], ["O", 0.5367, 0.5867, 0.71], ["O", 0.6015, 0.484, 0.2681], ["Nb", 0.9444, 0.2908, 0.7958], ["O", 0.222, 0.5989, 0.3185], ["Nb", 0.2228, 0.4056, 0.702], ["O", 0.3911, 0.2112, 0.9433], ["Nb", 0.4051, 0.3866, 0.9197], ["O", 0.6116, 0.7877, 0.4634], ["O", 0.9039, 0.9706, 0.78], ["O", 0.2676, 0.0724, 0.769], ["O", 0.9098, 0.034, 0.5411], ["Nb", 0.6911, 0.3554, 0.3271], ["Nb", 0.7552, 0.05, 0.7697], ["Nb", 0.9721, 0.4882, 0.2906], ["Nb", 0.6036, 0.188, 0.5327], ["O", 0.9237, 0.75, 0.7297], ["Ba", 0.0252, 0.2278, 0.1207], ["O", 0.9581, 0.2672, 0.6291], ["O", 0.8959, 0.4355, 0.147], ["O", 0.1799, 0.8111, 0.0857], ["O", 0.871, 0.0798, 0.1496], ["Nb", 0.3296, 0.2241, 0.3013], ["O", 0.5355, 0.3777, 0.8337], ["Nb", 0.5344, 0.5247, 0.1194], ["O", 0.3229, 0.3825, 0.2913]]}, "structure_after_r2scan": {"lattice_angstrom": [[11.375, 0.075, -0.093], [0.075, 11.724, 0.594], [-0.093, 0.594, 11.759]], "sites_fractional": [["O", 0.6128, 0.0433, 0.4753], ["Nb", 0.2369, 0.8275, 0.5432], ["O", 0.2512, 0.2438, 0.6597], ["O", 0.4427, 0.5694, 0.9364], ["Nb", 0.8888, 0.191, 0.5171], ["Nb", 0.193, 0.5913, 0.4644], ["O", 0.5961, 0.6965, 0.0524], ["O", 0.7036, 0.9108, 0.654], ["O", 0.66, 0.9287, 0.092], ["O", 0.6094, 0.9962, 0.8703], ["Nb", 0.0439, 0.7404, 0.1084], ["O", 0.1488, 0.6128, 0.0945], ["Nb", 0.2306, 0.1699, 0.9031], ["O", 0.8504, 0.8109, 0.524], ["O", 0.9127, 0.3503, 0.9399], ["Nb", 0.8503, 0.4849, 0.0031], ["Nb", 0.6316, 0.4262, 0.693], ["O", 0.0773, 0.4464, 0.6938], ["Nb", 0.4303, 0.6461, 0.782], ["O", 0.0594, 0.1915, 0.8572], ["O", 0.3315, 0.4965, 0.7785], ["Ba", 0.8989, 0.5761, 0.6045], ["O", 0.7776, 0.3702, 0.7504], ["O", 0.5033, 0.776, 0.8416], ["O", 0.3993, 0.1666, 0.4893], ["O", 0.0251, 0.7917, 0.9437], ["O", 0.5473, 0.2933, 0.3893], ["O", 0.1076, 0.7111, 0.5269], ["O", 0.2369, 0.1618, 0.2938], ["O", 0.2833, 0.4744, 0.5525], ["Ba", 0.2418, 0.8516, 0.8916], ["O", 0.981, 0.6401, 0.2505], ["O", 0.8408, 0.5782, 0.8481], ["O", 0.4942, 0.3899, 0.0608], ["O", 0.9742, 0.2442, 0.3992], ["O", 0.6883, 0.5071, 0.5629], ["O", 0.4009, 0.5866, 0.1613], ["O", 0.2716, 0.424, 0.0478], ["O", 0.9146, 0.8435, 0.1519], ["Nb", 0.5705, 0.848, 0.9699], ["Nb", 0.3446, 0.1015, 0.6448], ["Ba", 0.6132, 0.1884, 0.0347], ["O", 0.5522, 0.3226, 0.6145], ["O", 0.4977, 0.1088, 0.6801], ["O", 0.7533, 0.8251, 0.892], ["Nb", 0.7971, 0.9466, 0.1768], ["O", 0.8269, 0.4479, 0.361], ["Nb", 0.2523, 0.4977, 0.1752], ["Nb", 0.7014, 0.8932, 0.4831], ["O", 0.1159, 0.4157, 0.2467], ["O", 0.0489, 0.5055, 0.4475], ["O", 0.1009, 0.9023, 0.6277], ["O", 0.7231, 0.2787, 0.2084], ["O", 0.2276, 0.9047, 0.4082], ["O", 0.3007, 0.7298, 0.724], ["Nb", 0.9418, 0.8938, 0.6316], ["Ba", 0.5055, 0.5857, 0.4361], ["O", 0.1958, 0.1, 0.0405], ["O", 0.3276, 0.7013, 0.4996], ["O", 0.6951, 0.4787, 0.024], ["Ba", 0.3185, 0.9698, 0.2071], ["O", 0.8062, 0.1418, 0.863], ["O", 0.7386, 0.2533, 0.4652], ["O", 0.7154, 0.1373, 0.6503], ["O", 0.8988, 0.6394, 0.0348], ["O", 0.7566, 0.9374, 0.3311], ["Nb", 0.8802, 0.7302, 0.8824], ["O", 0.2291, 0.3376, 0.8622], ["O", 0.325, 0.9527, 0.6114], ["O", 0.4632, 0.152, 0.2222], ["O", 0.4308, 0.8924, 0.0213], ["O", 0.5355, 0.5828, 0.6876], ["O", 0.609, 0.4968, 0.2462], ["Nb", 0.9084, 0.2539, 0.8155], ["O", 0.2389, 0.601, 0.3182], ["Nb", 0.2244, 0.3985, 0.6953], ["O", 0.3892, 0.2218, 0.9487], ["Nb", 0.3922, 0.3921, 0.9219], ["O", 0.598, 0.7878, 0.4603], ["O", 0.9, 0.9736, 0.7576], ["O", 0.2814, 0.0594, 0.806], ["O", 0.8966, 0.031, 0.5217], ["Nb", 0.6904, 0.3621, 0.3178], ["Nb", 0.7307, 0.013, 0.7643], ["Nb", 0.977, 0.4887, 0.2972], ["Nb", 0.5818, 0.1835, 0.5317], ["O", 0.9397, 0.7497, 0.7305], ["Ba", 0.0331, 0.2183, 0.1744], ["O", 0.9428, 0.2461, 0.6521], ["O", 0.9124, 0.4338, 0.1505], ["O", 0.1614, 0.8374, 0.1244], ["O", 0.8474, 0.0878, 0.1347], ["Nb", 0.3765, 0.2278, 0.3194], ["O", 0.5318, 0.3815, 0.8352], ["Nb", 0.5394, 0.5435, 0.0925], ["O", 0.3466, 0.384, 0.279]]}, "run_times": ["r²SCAN and HSE06 on the channel in our DFT code, 2 runs (3 to 12 atoms): 22 to 28 s each on 16 vCPUs (AMD EPYC, Intel Xeon).", "melt and quench of the film with PET-MAD, 16 runs (124 atoms): 1,020 to 2,087 s each on 4 vCPUs (AMD EPYC, Intel Xeon).", "relaxation of the sheet on the film with PET-MAD and D3, 16 runs (160 atoms): 394 to 878 s each on 4 vCPUs (AMD EPYC).", "r²SCAN+rVV10 relaxation of the stack in our DFT code, 16 runs (160 atoms): 66 to 257 s each on 16 vCPUs (AMD EPYC, Intel Xeon).", "melt, quench and vibrations of the glass with PET-MAD, on its energy's gradient, 6 runs (96 atoms): 2,501 to 3,493 s each on 4 vCPUs (AMD EPYC).", "r²SCAN relaxation of the glass in our DFT code, 6 runs (96 atoms): 275 to 470 s each on 16 vCPUs (AMD EPYC, Intel Xeon).", "levels of the glass in our DFT code, once with HSE06 and twice with dielectric-dependent PBE0, 6 runs (96 atoms): 262 to 711 s each on 16 vCPUs (AMD EPYC, Intel Xeon)."]}